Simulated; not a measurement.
{"formula": "Bi10Mo3O24", "space_group": "C2", "property": "point defect", "of": {"defect": "Sn on Bi's site", "site": ["Bi", "4c", 0.2397, 0.4764, 0.8126]}, "method": {"name": "HSE06 supercell at one k-point, with the atoms held where r²SCAN left them after a search in PBEsol, and corrected for its size", "program": "VASP 6.6.1, with our DFT code for the band gap and the permittivities, and pydefect 0.10.1 for the correction", "known_error": "Twenty donors' levels were 0.13 eV from measured ones on average, but the eight deeper than 0.1 eV were 0.3 off and the worst 1.2."}, "notes": ["Charges from +1 to −1 were calculated, in a supercell of 74 atoms whose images lie 10.4 Å apart. There, at one mean-value k-point, away from Γ, VASP relaxed eleven defect structures with PBEsol, and then, with r²SCAN, the best at each charge that the defect held. A relaxation stops, often at its first step in the second functional, once it is predicted to gain under 4 meV more in the first or 8 meV in the second, and that gain is counted. One that runs out of steps may have up to 50 meV left. The size correction (after Kumagai and Oba) uses a static permittivity of 24 to 39 by axis. Of three sites it is on the one that is lowest at a charge of −1, by 0.60 and 0.68 eV in PBEsol. Its other charges were started only there, and on another site its levels may differ. Of the five sites that Bi has, only three were calculated.", "Only the nearest neighbours are listed, so longer bonds may be left out.", "In such a compound of Bi and Mo, HSE06's gap may be too wide as well as too narrow, and the levels' depths err with it.", "The remaining notes are on the crystal's structure and ground state.", "With spin–orbit coupling a gap in r²SCAN is usually too narrow, so it needn't be nearer the real one than the gap without."], "caution": "The crystal's structure or ground state is in some doubt; see the notes after the results.", "values": {"host_band_gap_eV": 3.82, "stable_charges": [1, -1], "transition_levels": [{"charges": "+1/-1", "above_valence_band_eV": 2.12, "below_conduction_band_eV": 1.7}]}, "structure": {"cell": {"a": 23.734, "b": 5.658, "c": 8.729, "beta": 95.89}, "sites": [["Bi", "4c", 0.0367, 0.0003, 0.324], ["Bi", "4c", 0.0759, 0.5, 0.5907], ["Bi", "4c", 0.1483, 0.4789, 0.2475], ["Bi", "4c", 0.1929, 0.9182, 0.5458], ["Bi", "4c", 0.2397, 0.4764, 0.8126], ["Mo", "2a", 0, 0.5169, 0], ["Mo", "4c", 0.1265, 0.9575, 0.9251], ["O", "2b", 0, 0.2047, 0.5], ["O", "2b", 0, 0.7186, 0.5], ["O", "4c", 0.0102, 0.3472, 0.8353], ["O", "4c", 0.06, 0.6987, 0.0512], ["O", "4c", 0.0757, 0.892, 0.7666], ["O", "4c", 0.1029, 0.2669, 0.405], ["O", "4c", 0.1086, 0.1364, 0.0813], ["O", "4c", 0.1084, 0.7557, 0.4247], ["O", "4c", 0.171, 0.7153, 0.9892], ["O", "4c", 0.1757, 0.1386, 0.8372], ["O", "4c", 0.1757, 0.5725, 0.6438], ["O", "4c", 0.222, 0.7493, 0.3478], ["O", "4c", 0.2231, 0.2642, 0.313]], "relaxed_in": "r²SCAN", "starting_structure": "a calculated one from the Materials Project"}, "ground_state": {"method": "r²SCAN", "program": "our DFT code", "energy_above_hull_meV_per_atom": 0, "magnetic_order": "none"}, "notes_on_the_results": {"notes": ["VASP then ran HSE06 on three of the defect's structures and on the perfect cell, with the atoms held. Those are the states that were stable in r²SCAN or might become so, and the hybrid hasn't tested any other charge. The valence-band top is the perfect cell's highest level, moved by r²SCAN's step from its k-point to the true top, and the gap of 3.8 eV is HSE06's by our DFT code. These values leave out spin–orbit coupling, which narrows the ground state's gap by 0.12 eV.", "As the Fermi level rises through the gap, the defect's charge goes from +1 to −1. (+1/−1) lies 2.12 eV above the valence-band top and 1.70 eV below the conduction-band bottom. It takes more than one electron at once (negative U), and there the charge 0 lies 0.48 eV higher.", "Counting from the valence-band top, the study from r²SCAN's energies, in the same gap, has (+1/−1) at 2.11 eV.", "At a charge of −1, it has 4 O at 2.06 to 2.58 Å, where Bi had 4 O at 2.08 to 2.46 Å. At a charge of +1, it has 6 O at 2.02 to 2.18 Å, where Bi had 4 O at 2.08 to 2.46 Å, and one O atom has moved 0.9 Å towards the defect's site.", "The remaining notes are on the crystal's structure and ground state.", "The ground state's band edges weren't searched for again with spin–orbit coupling, so its gap with that may be too wide.", "Without spin–orbit coupling, a wide gap in r²SCAN of an oxide of Bi is typically within about 10% of the measured edge of absorption."]}, "run_times": {"this_property": ["Our DFT code, r²SCAN single point (37 atoms, 25 k-points): 18 s on 16 vCPUs (AMD EPYC).", "Our DFT code, HSE06 single point with band energies (37 atoms, 15 k-points, bands at 4 k-points): 6.4 min on 16 vCPUs (AMD EPYC).", "Our DFT code, r²SCAN single point with band energies (37 atoms, 36 k-points, bands at 4 k-points): 24 s on 16 vCPUs (AMD EPYC).", "Our DFT code, r²SCAN DFPT Γ-point phonons, permittivity and Born charges with their ground state (37 atoms, 25 k-points, further k-points of its own for the field's response): 4.8 min on 16 vCPUs (AMD EPYC).", "Our DFT code, r²SCAN DFPT Γ-point phonons with their ground state (37 atoms, 80 k-points): 26 min on 16 vCPUs (AMD EPYC).", "pydefect, finite-size charge corrections, 12 runs: 2 s each on 4 vCPUs (AMD EPYC), summing to 24 s.", "Its runs, timed or not, include those on the perfect crystal, and the semilocal search for the defect's structures."]}}